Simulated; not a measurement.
{"formula": "Hf3Co2Ni", "space_group": "Cmmm", "property": "electric field gradients and quadrupole couplings", "method": {"name": "r²SCAN", "program": "our DFT code", "known_error": "In our tests on 74 crystals, none a known magnet or with a U, 83 quadrupole couplings lay typically 10% from the measured ones, but small ones can be far off, and in four salts with nearly degenerate d orbitals Fe's Mössbauer splittings were mostly 1.6 to 3 times too large."}, "notes": ["The gradients are for atoms at rest. Vzz is the tensor's principal value of largest size. A coupling is the size of eQVzz/h, for the isotope's tabulated quadrupole moment Q (Stone, IAEA, INDC(NDS)-0833, 2021). A site's number counts its element's sites in the structure's order.", "Spin–orbit coupling is left out, which can move the gradients at and beside Hf. In our tests it moved some heavy elements' by next to nothing, and Bi's in Bi₂Se₃ by over half.", "The gradient at Ni is less sure than the known error says. In our repeats of gradients over 0.3 × 10²¹ V/m² that passed our other checks, our DFT code's and VASP's sizes differed by over a quarter at 17 of 48 sites of Ni and 12 of 44 of Ir, against 4% of all others.", "The remaining notes are on the crystal's structure and ground state.", "r²SCAN puts the magnetic metals Cr, Fe and Co too low in energy beside many of their compounds, so one that has been made can seem unstable, most of all where that element is among its competing phases.", "r²SCAN can give a metal moments that are too large, or that the real one lacks, and can choose the wrong order."], "caution": "Some of these results are doubtful; see the notes after them.", "values": {"sites": {"Hf1": {"Vzz_1e21_V_per_m2": 2.21, "asymmetry": 0.73, "isotope": "177Hf", "quadrupole_coupling_size_MHz": 180, "highest_NQR_line_MHz": 36.4}, "Hf2": {"Vzz_1e21_V_per_m2": 1.39, "asymmetry": 0.79, "isotope": "177Hf", "quadrupole_coupling_size_MHz": 113, "highest_NQR_line_MHz": 22.7}, "Co": {"Vzz_1e21_V_per_m2": -0.2, "asymmetry": 0.9, "isotope": "59Co", "quadrupole_coupling_size_MHz": 1.99, "highest_NQR_line_MHz": 0.388}, "Ni": {"Vzz_1e21_V_per_m2": -0.45, "asymmetry": 0.02, "isotope": "61Ni", "quadrupole_coupling_size_MHz": 1.75, "highest_NQR_line_MHz": 0.874}}}, "structure": {"cell": {"a": 4.482, "b": 13.458, "c": 3.159}, "sites": [["Hf", "2a", 0, 0, 0], ["Hf", "4i", 0, 0.3331, 0], ["Co", "4j", 0, 0.1668, 0.5], ["Ni", "2c", 0.5, 0, 0.5]], "relaxed_in": "r²SCAN", "starting_structure": "a calculated one from the Alexandria database"}, "ground_state": {"method": "r²SCAN", "program": "our DFT code", "energy_above_hull_meV_per_atom": 61, "magnetic_order": "ferrimagnetic", "kind_of_order_is_decided_in_this_method": false}, "notes_on_the_results": {"notes": ["At Co, a coarser mesh of k-points changes the gradient by 11%.", "By Löwdin's projections, Co's d orbitals hold 7.77 electrons, and dxy + dx²−y² − (dxz + dyz)/2 − dz² is −0.02, with z along the axis of Vzz. These counts move charge from anions to cations, so they compare only between sites with like neighbours, and to about 0.03 electron. A positive imbalance makes Vzz more positive, but uneven p orbitals, which aren't counted, often outweigh it.", "At Hf1, Hf2 and Ni, a coarser mesh of k-points may change the gradient by up to a quarter, or by 0.04 × 10²¹ V/m² where it is small.", "The gradients are those of the magnetic state, whose order, uneven filling of the orbitals or slight distortion can give a site a gradient or an asymmetry that the structure's symmetry forbids. Where it makes a site's atoms differ, the largest is given. Vzz runs from −0.196 to −0.110 at Co and from −0.78 to +1.39 at Hf2. An NQR line leaves out the hyperfine field of that order, which would split it.", "Where the asymmetry is near 1, Vzz's sign and axis say little.", "The remaining notes are on the crystal's structure and ground state.", "The magnetic order is undecided, since the lowest states are too close to rank with confidence.", "In its magnetic order, a distortion shifts atoms by up to 0.02 Å, which is averaged out in the structure that is given."]}, "run_times": {"this_property": ["Our DFT code, r²SCAN single point with electric field gradients, 2 runs (12 atoms, spin-polarised): 2.6 min (468 k-points) and 2.9 min (952 k-points) on 16 vCPUs (Intel Xeon).", "Our DFT code, r²SCAN single point (12 atoms, 480 k-points, spin-polarised): 2.9 min on 16 vCPUs (Intel Xeon).", "Together these used 2.2 vCPU-hours."]}}